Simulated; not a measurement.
{"material": "Ag(001) on Al-ended Nb₂AlC(0001) (211 MAX structure)", "family": "metal films on conducting carbides and nitrides", "design": {"metal": "Ag(001)", "substrate": "Nb2AlC(0001):Al"}, "interface": "Ag(001) on Al-ended Nb₂AlC(0001) (211 MAX structure)", "metal_structure": "fcc", "model": "A clean film on a clean face, at 0 K. It is strained to a common cell with at least six of its atoms to a layer, and never to a smaller one or a multiple of that, even where the two lattices match, so it usually meets the face at many different sites. The work of adhesion is the work to part them, or twice the metal's surface energy if that is less. The contact angle follows from it by the Young–Dupré equation.", "method": "r²SCAN+rVV10 with PAW at 450 eV, in the DFT code. The learned potential PET-MAD searched for the face's reconstruction and the film's placing, and DFT relaxed the lowest that it found, with the ceramic's lower half held and the film's outer layers rigid. There is no dipole correction. Each material's crystal and surface energy, and an insulator's band edges, were calculated once beforehand, and aren't among this design's timed runs.", "check_against_measurements": {"summary": "The work of adhesion was compared with published wetting, mostly read at second hand (Samsonov 1980, Xiao 1996, Nicholas 1998, Frage 2002, and others). Nearly all is of liquid drops, whose works were divided by 0.78, the median ratio of the liquids' measured tensions to the calculated surface energies. Only six pairs on these crystals were scored, too few for a verdict. Changes between Ag, Cu, Co and Ni on TiN were 0.89 J/m² off, against 1.68 for predicting none. The one change of substrate was 2.7 J/m² off, against a single doubtful angle for Co on ZrN, so the least change is supported only for a change of metal. On TiN and TiC, Ag, Cu, Co and Sn came out 0.5 to 1.2 J/m² too high. Pairs that reacted in the laboratory or were disputed were left out, though some are allowed here, such as Co on TiC. The angle was not scored, and the height is unchecked. Those six are all on the rock salt structure. Two that were found later, Cu on Mo₂C and Ag on Ti₂SnC, were missed by 0.1 and 0.2 J/m². The second was calculated to wet fully, so its value is just twice silver's surface energy. The other structures are unchecked, as are films of Sb, Bi and compounds.", "properties": {"work of adhesion": {"bar": "missed, with an error in a change of 1.30 J/m² where at most 0.45 was allowed, on 4 independent changes where 8 were needed", "least_change_taken_as_resolved": "1.5 J/m²"}}}, "known_limit": "The work to part is the strained film's, while the metal's surface energy is the unstrained one. The contact angle, the cap on the work of adhesion and any interface energy therefore mix the two, and may be biased where the strain changes the film's area by over 5%, as it does in this cell. The size of that bias wasn't calculated.", "warnings": ["This face's ending names its highest atoms, or an ionic crystal's highest cation, which needn't make up its whole outer plane."], "work_of_adhesion_J_per_m2": 2.59, "work_to_part_J_per_m2": 2.83, "work_to_part_before_sides_relax_J_per_m2": 2.92, "work_to_part_by_PET_MAD_J_per_m2": 2.26, "given_back_as_sides_relax_J_per_m2": {"film": 0.07, "ceramic": 0.02}, "contact_angle_degrees": 0, "metal_surface_energy_J_per_m2": 1.29, "ceramic_surface_energy_mean_of_both_faces_J_per_m2": 2.66, "first_layer_above_highest_ceramic_atom_angstrom": 2.04, "first_layer_to_nearest_ceramic_atom": {"Ag–Nb": {"least_angstrom": 4.29, "mean_angstrom": 4.42, "film_atoms": 12, "film_atoms_near_the_least": 11, "near_means_within_angstrom": 0.35}, "Ag–C": {"least_angstrom": 5.76, "mean_angstrom": 5.78, "film_atoms": 12, "film_atoms_near_the_least": 12, "near_means_within_angstrom": 0.35}, "Ag–Al": {"least_angstrom": 2.6, "mean_angstrom": 2.64, "film_atoms": 12, "film_atoms_near_the_least": 12, "near_means_within_angstrom": 0.35}}, "in_the_top_angstrom_of_a_cell_of_the_bare_face": "1 Al", "area_angstrom2": 91.5, "film_principal_strains": [-0.0142, -0.0687], "angle_as_laid_between_film_shortest_in_plane_bond_and_face_shortest_repeat_degrees": 0.0, "k_mesh": [5, 2, 1], "crystals": ["Nb₂AlC is indexed in P63/mmc, with a = 3.099 Å, c = 13.924 Å, as DFT relaxed it. It started from the Materials Project's entry mp-996162, which PET-MAD relaxed first."], "structure_relaxed_by_PET_MAD": {"cell_angstrom": [[0.0, 5.368, 0.0], [-17.044, -2.684, 0.0], [0.0, 0.0, 31.337]], "elements": ["Nb", "Nb", "Nb", "Nb", "Nb", "Nb", "Nb", "Nb", "Nb", "Nb", "Nb", "C", "C", "C", "C", "C", "C", "C", "C", "C", "C", "C", "Nb", "Nb", "Nb", "Nb", "Nb", "Nb", "Nb", "Nb", "Nb", "Nb", "Nb", "Al", "Al", "Al", "Al", "Al", "Al", "Al", "Al", "Al", "Al", "Al", "Nb", "Nb", "Nb", "Nb", "Nb", "Nb", "Nb", "Nb", "Nb", "Nb", "Nb", "C", "C", "C", "C", "C", "C", "C", "C", "C", "C", "C", "Nb", "Nb", "Nb", "Nb", "Nb", "Nb", "Nb", "Nb", "Nb", "Nb", "Nb", "Al", "Al", "Al", "Al", "Al", "Al", "Al", "Al", "Al", "Al", "Al", "Ag", "Ag", "Ag", "Ag", "Ag", "Ag", "Ag", "Ag", "Ag", "Ag", "Ag", "Ag", "Ag", "Ag", "Ag", "Ag", "Ag", "Ag", "Ag", "Ag", "Ag", "Ag", "Ag", "Ag", "Ag", "Ag", "Ag", "Ag", "Ag", "Ag", "Ag", "Ag", "Ag", "Ag", "Ag", "Ag", "Ag", "Ag", "Ag", "Ag", "Ag", "Ag", "Ag", "Ag", "Ag", "Ag", "Ag", "Ag"], "positions_angstrom": [[-15.493, 1.791, 5.5], [-12.394, 1.791, 5.5], [-13.944, -0.893, 5.5], [-9.296, 1.791, 5.5], [-10.845, -0.893, 5.5], [-6.196, 1.791, 5.5], [-7.746, -0.893, 5.5], [-3.098, 1.791, 5.5], [-4.647, 4.475, 5.5], [-17.043, -0.893, 5.5], [-1.548, 4.475, 5.5], [-15.494, 0.002, 6.677], [-12.395, 0.002, 6.677], [-13.944, 2.686, 6.677], [-9.296, 0.002, 6.677], [-10.845, 2.686, 6.677], [-6.197, 0.002, 6.677], [-7.746, 2.686, 6.677], [-3.098, 0.002, 6.677], [-4.647, 2.686, 6.677], [-17.043, -2.682, 6.677], [-1.548, 2.686, 6.677], [-13.945, 0.896, 7.939], [-10.846, 0.896, 7.939], [-12.395, -1.787, 7.939], [-7.747, 0.896, 7.939], [-9.296, 3.58, 7.939], [-4.648, 0.896, 7.939], [-6.198, 3.58, 7.939], [-1.549, 0.896, 7.939], [-3.098, 3.58, 7.939], [-15.494, -1.787, 7.939], [-17.044, 0.896, 7.939], [-15.495, 1.789, 10.19], [-12.396, 1.789, 10.19], [-13.945, -0.895, 10.19], [-9.297, 1.789, 10.19], [-10.846, -0.895, 10.19], [-6.198, 1.789, 10.19], [-7.747, -0.895, 10.19], [-3.099, 1.789, 10.19], [-4.648, 4.473, 10.19], [0.0, 1.789, 10.19], [-1.55, 4.473, 10.19], [-13.939, 0.893, 12.445], [-10.846, 0.895, 12.455], [-12.392, -1.786, 12.45], [-7.755, 0.894, 12.45], [-9.301, 3.583, 12.453], [-4.657, 0.892, 12.436], [-6.207, 3.58, 12.442], [-1.55, 0.891, 12.428], [-3.104, 3.576, 12.43], [-15.489, -1.79, 12.437], [0.004, 3.574, 12.431], [-15.489, -0.003, 13.687], [-12.393, 0.001, 13.708], [-13.947, 2.684, 13.692], [-9.3, 0.002, 13.713], [-10.848, 2.686, 13.705], [-6.206, -0.001, 13.696], [-7.748, 2.685, 13.699], [-3.107, -0.005, 13.675], [-4.648, 2.682, 13.68], [-17.048, 2.681, 13.674], [-1.546, 2.679, 13.671], [-15.505, 1.788, 14.916], [-12.402, 1.797, 14.935], [-13.943, -0.9, 14.938], [-9.293, 1.798, 14.94], [-10.846, -0.899, 14.954], [-6.186, 1.792, 14.925], [-7.747, -0.899, 14.947], [-3.089, 1.784, 14.906], [-4.65, 4.466, 14.922], [-17.039, -0.902, 14.912], [-1.556, 4.466, 14.905], [-14.016, 0.908, 17.115], [-10.865, 0.92, 17.116], [-12.392, -1.823, 17.231], [-7.691, 0.915, 17.117], [-9.294, 3.549, 17.245], [-4.572, 0.892, 17.108], [-6.207, 3.542, 17.193], [-1.505, 0.871, 17.11], [-3.127, 3.548, 17.125], [-15.481, -1.827, 17.162], [-17.112, 0.882, 17.105], [-7.664, 4.745, 19.294], [-10.865, 4.796, 19.319], [-14.004, 4.662, 19.261], [-16.941, 4.525, 19.233], [-19.759, 4.518, 19.275], [-22.483, 4.573, 19.378], [-8.099, 7.454, 19.43], [-10.752, 7.507, 19.427], [-13.406, 7.366, 19.423], [-16.086, 1.848, 19.332], [-18.847, 1.833, 19.25], [-21.713, 1.879, 19.236], [-6.455, 3.371, 21.589], [-9.354, 3.435, 21.605], [-12.259, 3.415, 21.601], [-15.149, 3.339, 21.58], [-18.005, 3.29, 21.582], [-20.828, 3.294, 21.604], [-6.587, 6.037, 21.644], [-9.382, 6.091, 21.588], [-12.176, 6.074, 21.617], [-14.978, 6.009, 21.634], [-17.79, 5.971, 21.589], [-20.628, 5.985, 21.579], [-7.951, 4.688, 23.8], [-10.792, 4.688, 23.8], [-13.633, 4.688, 23.8], [-16.474, 4.688, 23.8], [-19.314, 4.688, 23.8], [-22.155, 4.688, 23.8], [-7.951, 7.372, 23.8], [-10.792, 7.372, 23.8], [-13.633, 7.372, 23.8], [-16.474, 2.004, 23.8], [-19.314, 2.004, 23.8], [-22.155, 2.004, 23.8], [-6.531, 3.346, 25.837], [-9.372, 3.346, 25.837], [-12.212, 3.346, 25.837], [-15.053, 3.346, 25.837], [-17.894, 3.346, 25.837], [-20.735, 3.346, 25.837], [-6.531, 6.03, 25.837], [-9.372, 6.03, 25.837], [-12.212, 6.03, 25.837], [-15.053, 6.03, 25.837], [-17.894, 6.03, 25.837], [-20.735, 6.03, 25.837]]}, "structure_relaxed_by_DFT": {"cell_angstrom": [[0.0, 5.368, 0.0], [-17.044, -2.684, 0.0], [0.0, 0.0, 31.337]], "elements": ["Nb", "Nb", "Nb", "Nb", "Nb", "Nb", "Nb", "Nb", "Nb", "Nb", "Nb", "C", "C", "C", "C", "C", "C", "C", "C", "C", "C", "C", "Nb", "Nb", "Nb", "Nb", "Nb", "Nb", "Nb", "Nb", "Nb", "Nb", "Nb", "Al", "Al", "Al", "Al", "Al", "Al", "Al", "Al", "Al", "Al", "Al", "Nb", "Nb", "Nb", "Nb", "Nb", "Nb", "Nb", "Nb", "Nb", "Nb", "Nb", "C", "C", "C", "C", "C", "C", "C", "C", "C", "C", "C", "Nb", "Nb", "Nb", "Nb", "Nb", "Nb", "Nb", "Nb", "Nb", "Nb", "Nb", "Al", "Al", "Al", "Al", "Al", "Al", "Al", "Al", "Al", "Al", "Al", "Ag", "Ag", "Ag", "Ag", "Ag", "Ag", "Ag", "Ag", "Ag", "Ag", "Ag", "Ag", "Ag", "Ag", "Ag", "Ag", "Ag", "Ag", "Ag", "Ag", "Ag", "Ag", "Ag", "Ag", "Ag", "Ag", "Ag", "Ag", "Ag", "Ag", "Ag", "Ag", "Ag", "Ag", "Ag", "Ag", "Ag", "Ag", "Ag", "Ag", "Ag", "Ag", "Ag", "Ag", "Ag", "Ag", "Ag", "Ag"], "positions_angstrom": [[-15.493, 1.791, 5.5], [-12.394, 1.791, 5.5], [-13.944, -0.893, 5.5], [-9.296, 1.791, 5.5], [-10.845, -0.893, 5.5], [-6.196, 1.791, 5.5], [-7.746, -0.893, 5.5], [-3.098, 1.791, 5.5], [-4.647, 4.475, 5.5], [-17.043, -0.893, 5.5], [-1.548, 4.475, 5.5], [-15.494, 0.002, 6.677], [-12.395, 0.002, 6.677], [-13.944, 2.686, 6.677], [-9.296, 0.002, 6.677], [-10.845, 2.686, 6.677], [-6.197, 0.002, 6.677], [-7.746, 2.686, 6.677], [-3.098, 0.002, 6.677], [-4.647, 2.686, 6.677], [-17.043, -2.682, 6.677], [-1.548, 2.686, 6.677], [-13.945, 0.896, 7.939], [-10.846, 0.896, 7.939], [-12.395, -1.787, 7.939], [-7.747, 0.896, 7.939], [-9.296, 3.58, 7.939], [-4.648, 0.896, 7.939], [-6.198, 3.58, 7.939], [-1.549, 0.896, 7.939], [-3.098, 3.58, 7.939], [-15.494, -1.787, 7.939], [-17.044, 0.896, 7.939], [-15.495, 1.789, 10.19], [-12.396, 1.789, 10.19], [-13.945, -0.895, 10.19], [-9.297, 1.789, 10.19], [-10.846, -0.895, 10.19], [-6.198, 1.789, 10.19], [-7.747, -0.895, 10.19], [-3.099, 1.789, 10.19], [-4.648, 4.473, 10.19], [0.0, 1.789, 10.19], [-1.55, 4.473, 10.19], [-13.94, 0.895, 12.429], [-10.845, 0.895, 12.439], [-12.391, -1.784, 12.434], [-7.751, 0.896, 12.435], [-9.298, 3.584, 12.438], [-4.653, 0.895, 12.421], [-6.204, 3.583, 12.427], [-1.549, 0.895, 12.413], [-3.102, 3.58, 12.415], [-15.489, -1.786, 12.421], [0.004, 3.578, 12.416], [-15.487, 0.001, 13.67], [-12.392, 0.002, 13.69], [-13.948, 2.687, 13.676], [-9.297, 0.003, 13.695], [-10.846, 2.685, 13.69], [-6.203, 0.002, 13.68], [-7.744, 2.687, 13.684], [-3.106, 0.0, 13.66], [-4.642, 2.687, 13.665], [-17.05, 2.686, 13.658], [-1.542, 2.685, 13.656], [-15.51, 1.794, 14.906], [-12.405, 1.796, 14.925], [-13.941, -0.894, 14.933], [-9.291, 1.797, 14.931], [-10.845, -0.896, 14.948], [-6.181, 1.796, 14.914], [-7.747, -0.894, 14.942], [-3.084, 1.791, 14.899], [-4.652, 4.472, 14.918], [-17.036, -0.895, 14.907], [-1.559, 4.473, 14.899], [-14.048, 0.919, 17.109], [-10.87, 0.918, 17.108], [-12.379, -1.852, 17.227], [-7.666, 0.924, 17.108], [-9.304, 3.514, 17.241], [-4.539, 0.9, 17.106], [-6.223, 3.527, 17.195], [-1.475, 0.868, 17.115], [-3.151, 3.545, 17.131], [-15.46, -1.834, 17.164], [-17.142, 0.883, 17.106], [-7.72, 4.725, 19.251], [-10.862, 4.744, 19.268], [-13.955, 4.67, 19.229], [-16.919, 4.538, 19.206], [-19.759, 4.52, 19.233], [-22.49, 4.605, 19.328], [-8.105, 7.442, 19.402], [-10.749, 7.459, 19.422], [-13.397, 7.382, 19.387], [-16.075, 1.864, 19.277], [-18.85, 1.835, 19.213], [-21.741, 1.904, 19.208], [-6.473, 3.375, 21.536], [-9.364, 3.379, 21.57], [-12.25, 3.382, 21.56], [-15.133, 3.349, 21.522], [-17.986, 3.303, 21.524], [-20.812, 3.311, 21.549], [-6.579, 6.04, 21.57], [-9.379, 6.032, 21.538], [-12.18, 6.038, 21.555], [-14.987, 6.02, 21.566], [-17.805, 5.984, 21.535], [-20.647, 6.001, 21.52], [-7.952, 4.689, 23.719], [-10.792, 4.689, 23.719], [-13.633, 4.689, 23.719], [-16.474, 4.689, 23.719], [-19.314, 4.689, 23.719], [-22.155, 4.689, 23.719], [-7.952, 7.372, 23.719], [-10.792, 7.372, 23.719], [-13.633, 7.372, 23.719], [-16.474, 2.005, 23.719], [-19.314, 2.005, 23.719], [-22.155, 2.005, 23.719], [-6.531, 3.347, 25.757], [-9.372, 3.347, 25.757], [-12.213, 3.347, 25.757], [-15.053, 3.347, 25.757], [-17.894, 3.347, 25.757], [-20.735, 3.347, 25.757], [-6.531, 6.03, 25.757], [-9.372, 6.03, 25.757], [-12.213, 6.03, 25.757], [-15.053, 6.03, 25.757], [-17.894, 6.03, 25.757], [-20.735, 6.03, 25.757]]}, "work_of_adhesion_is_capped": "The calculated work to part is larger than the metal's own work of cohesion, so the work of adhesion is the latter. The work to part is the interface's, and a margin of under about 0.1 J/m² doesn't settle which would break first.", "run_times": ["search of a film's placings with PET-MAD (136 atoms): 97 s on 16 vCPUs (AMD EPYC).", "r²SCAN+rVV10 relaxation of a slab, 5 runs (48 to 136 atoms): 53 to 510 s each on 16 vCPUs (AMD EPYC, Intel Xeon)."]}